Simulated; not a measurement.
{"series": "The resistivity of foreign atoms on the Al site 2a of Os2Al3", "what_changes": "the foreign element", "about": "These values are gathered from the members' own records, and the series may have further members that aren't given here. A pair of members is compared in the methods that have both. The methods disagree on it if two put it in opposite orders, each by more than any stated margin, and it's otherwise too close to tell if one is within that margin. Signs are counted likewise. A percentage is null where the mean size is within the margin. Agreement between methods doesn't show that they're right.", "quantities": [{"quantity": "the added resistivity in the dilute limit, in µΩ·cm per at.%, as a mean over directions", "methods_and_checks": ["The cold residual resistivity of a lone relaxed defect, by plane-wave PAW DFT, with no spin–orbit coupling. This method passed its lab check on elemental metals. The main method differed from the measured residual resistivities of 67 solutes and vacancies, in 12 elemental metals, by 30% on average, where our limit for passing is 35%. The 6 vacancies were off by a factor of 1.6 on average (5 too high), and the 12 solutes in cobalt by a factor of 1.6 on average (11 too low). The worst was a magnetic solute, too low by a factor of 4.9 in r²SCAN, but within a quarter in three other functionals. The main method differed from 6 less certain values, among them Ru's only two, by a factor of 2.3 on average. We found no measurement for Rh, Ir or a compound."], "members": [{"member": "N bound to a vacancy on the Al site 2a", "note": "Spin–orbit coupling, which these values lack, raises the small cell's by 17%. In r²SCAN it's only metastable, since the same atoms are 1.06 eV lower as a pair: N at a vacancy of Os, near Os on the Al site 2a.", "r²SCAN": 79.9, "PBEsol": 75.2, "RPBE": 77.6, "LAK": 84.0}, {"member": "O bound to a vacancy on the Al site 2a", "note": "In r²SCAN it's only metastable, since the same atoms are 2.64 eV lower as a pair: O at a vacancy of Os, near Os on the Al site 2a.", "r²SCAN": 63.8, "PBEsol": 60.1, "RPBE": 63.0, "LAK": 66.3}, {"member": "Cl", "r²SCAN": 42.5, "PBEsol": 40.0, "RPBE": 42.3, "LAK": 44.2}], "agreement": {"margin": 0.1, "all methods": {"on_each_member's_sign": {"agree": 3, "disagree": 0}, "on_each_pair's_order": {"agree": 3, "disagree": 0}}, "PBEsol against r²SCAN": {"on_each_member's_sign": {"agree": 3, "disagree": 0}, "on_each_pair's_order": {"agree": 3, "disagree": 0}, "mean_difference": -3.63, "mean_absolute_difference_as_percent_of_the_mean_size": 5.9, "mean_absolute_difference_in_changes_between_members_as_percent_of_their_mean_size": 5.9}, "RPBE against r²SCAN": {"on_each_member's_sign": {"agree": 3, "disagree": 0}, "on_each_pair's_order": {"agree": 3, "disagree": 0}, "mean_difference": -1.1, "mean_absolute_difference_as_percent_of_the_mean_size": 1.8, "mean_absolute_difference_in_changes_between_members_as_percent_of_their_mean_size": 5.6}, "LAK against r²SCAN": {"on_each_member's_sign": {"agree": 3, "disagree": 0}, "on_each_pair's_order": {"agree": 3, "disagree": 0}, "mean_difference": 2.77, "mean_absolute_difference_as_percent_of_the_mean_size": 4.5, "mean_absolute_difference_in_changes_between_members_as_percent_of_their_mean_size": 6.4}}}]}